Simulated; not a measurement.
{"formula": "Ti2CBi", "space_group": "P6_3/mmc", "property": "orbital make-up of the electronic states", "method": {"name": "r²SCAN, with Löwdin's projections of the states", "program": "our DFT code", "known_error": "In our tests on 61 crystals, our DFT code and VASP agreed within 0.05 eV on a centre and 1 point on a share nine times in ten, but another choice of orbitals often changes a share by 10 to 60% of itself, and typically moves a centre by 0.1 eV, or by 0.3 for an early metal's d and 0.7 for a metal's p."}, "notes": ["Our DFT code projects the states on free atoms' orbitals, made orthogonal by Löwdin's method, and our own script averages over energy, so counts and shares are approximate.", "A shell's centre is the mean energy of the middle 80% of its filled states, over all its element's atoms, and its marks are the means around their 10% and 90% points. Its count includes its share of the bonds, so a formally empty shell has one too.", "Energies are from the Fermi level, and states are counted down to −17 eV. A shell may have gaps between its marks, so its centre is a mean and needn't be a level. Weight in a distant band can pull a mark far out, and the centre too.", "Densities of states are of both spins, and are converged to about 5%, except beside narrow peaks and in dips. Those at the Fermi level are averaged over about 0.1 eV, so beside a steep edge they take in its tail.", "The rest of the states lies in shells that aren't named, such as most elements' outer s, or in no orbital, as between the atoms. Most metals' empty p shells aren't projected on, so their neighbours' counts and shares take in part of that weight.", "These states are calculated without spin–orbit coupling, which would split Bi 6p."], "values": {"filled_shells": {"Ti 3d": {"electrons_per_atom": 2.9, "centre_eV": -2.48, "lower_mark_eV": null, "upper_mark_eV": -0.3}, "C 2p": {"electrons_per_atom": 3.4, "centre_eV": -3.66, "lower_mark_eV": -5.1, "upper_mark_eV": -2.7}, "Bi 6s": {"electrons_per_atom": 1.8, "centre_eV": -11.76, "lower_mark_eV": -13.9, "upper_mark_eV": -7.0}, "Bi 6p": {"electrons_per_atom": 3.5, "centre_eV": -3.8, "lower_mark_eV": null, "upper_mark_eV": -1.2}}, "states_at_the_fermi_level_per_eV_per_atom": 0.75, "mean_states_per_eV_per_atom_in_ranges_from_the_fermi_level": {"−1.5 to 0 eV": 0.44, "−0.3 to 0 eV": 0.56, "0 to 0.3 eV": 0.76, "0 to 1.5 eV": 0.85}, "shares_at_the_fermi_level_percent": {"Ti 3d": 83, "Bi 6p": 12, "C 2p": 2, "Bi 6s": 1, "the rest": 3}, "states_at_the_fermi_level_per_eV_per_atom_of_its_element": {"Ti 3d": 1.24, "C 2p": 0.052, "Bi 6s": 0.02, "Bi 6p": 0.37}}, "structure": {"cell": {"a": 3.288, "c": 13.584}, "sites": [["Ti", "4f", "1/3", "2/3", 0.5764], ["C", "2a", 0, 0, 0], ["Bi", "2c", "1/3", "2/3", 0.25]], "relaxed_in": "r²SCAN", "starting_structure": "a calculated one, made by putting other elements into a structure from the Materials Project or the Crystallography Open Database and relaxing it with the learned potential PET-OMat"}, "ground_state": {"method": "r²SCAN", "program": "our DFT code", "energy_above_hull_meV_per_atom": 61, "magnetic_order": "none"}, "notes_on_the_results": {"notes": ["Part of Ti 3d lies far down, among the s bands, which pull its lower mark down to −6.7 eV, so that isn't given as a value.", "Part of Bi 6p lies far down, among the s bands, which pull its lower mark down to −7.4 eV, so that isn't given as a value.", "Within 1.5 eV of the Fermi level the density of states, per eV and atom and averaged over about 0.1 eV, is highest (1.28) at +1.30 eV. Within 1.5 eV of the Fermi level it is lowest (0.28) at −1.10 eV.", "The remaining notes are on the crystal's structure and ground state.", "The crystal lies 61 meV per atom above another structure of this formula, one built by analogy with a form of Ti₂AuC, in space group P2_1/m."]}, "run_times": {"this_property": ["Our DFT code, r²SCAN single point with density of states (8 atoms, 432 k-points, 2,645-point k-mesh for the density of states): 24 s on 4 vCPUs (AMD EPYC)."]}}